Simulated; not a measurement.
{"formula": "Mo2Fe3Co", "space_group": "P6_3/mmc", "property": "magnetic ground state among collinear orders", "method": {"name": "r²SCAN", "program": "dft", "known_error": "On metals of V to Ni other than oxides and halides in our tests, it told rightly whether a magnet has a net moment or is an antiferromagnet in 82 of 96, made strong magnets' net moments 14% too large on average, and gave moments to 13 of 22 that have no magnetic order. Its competing phases and elements may have used any of our builds. Put on one zero, their energies agreed within 0.13 meV per atom in nine of ten, but about one magnetic run in fifty ended in another state."}, "notes": ["The moments are spins alone, and a site's is that within a sphere whose radius is about 0.4 of its atom's shortest bond.", "Moments that are too large can reverse the polarisation's sign, as they do in iron.", "r²SCAN puts the magnetic metals Cr, Fe and Co too low in energy beside many of their compounds, so one that has been made can seem unstable, most of all where that element is among its competing phases.", "In our tests r²SCAN made most magnetic metals' net moments too large, a few by over half. A weak moment can be several times too large, and even a large one may not be real."], "caution": "Some of these results are doubtful; see the notes after them.", "structure": {"cell": {"a": 4.795, "c": 7.734}, "sites": [["Mo", "4f", "1/3", "2/3", 0.0592], ["Fe", "6h", 0.8308, 0.6616, 0.25], ["Co", "2a", 0, 0, 0]], "relaxed_in": "r²SCAN", "starting_structure": "a calculated one from the Alexandria database"}, "values": {"magnetic_order": "ferromagnetic", "kind_of_order_is_decided_in_this_method": true, "net_moment_μB_per_formula_unit": 9.77, "magnetisation_T": 1.48, "site_moments_μB": {"Mo": 0.13, "Fe": 2.7, "Co": 1.85}, "spin_polarisation_at_fermi_level_percent": -24, "list_of_orders": [{"order": "parallel spins", "energy_meV_per_magnetic_atom": 0}, {"order": "spins opposed in 2/3 of the Fe–Fe pairs at 2.36 Å, none of the Co–Fe pairs at 2.39 Å and none of the Fe–Fe pairs at 4.11 Å", "energy_meV_per_magnetic_atom": 42}, {"order": "spins opposed in none of the Fe–Fe pairs at 2.36 Å, 1/3 of the Co–Fe pairs at 2.39 Å and 2/3 of the Fe–Fe pairs at 4.11 Å", "energy_meV_per_magnetic_atom": 85}]}, "ground_state": {"method": "r²SCAN", "program": "dft", "energy_above_hull_meV_per_atom": 198}, "notes_on_the_results": {"notes": ["By their coarse meshes of k-points, the list's energies can be several meV off.", "The polarisation is averaged over about 0.1 eV, and is negative since it favours the minority spin.", "This is the lowest state found from 11 collinear starts. The list's distances and energies, per Fe or Co atom, are from rougher runs with fewer k-points, on the structure relaxed from parallel spins. With the two compared states relaxed and with the full k-points, the best other state lies 30 meV per Fe or Co atom higher. The list leaves out further states, from +91 up.", "The best other state, which lay at +42 meV per Fe or Co atom in the rougher runs, has relaxed into a structure that differs from the ground state's by a strain of up to 1.7% and shifts of up to 0.03 Å. A start with parallel spins that is relaxed from there reaches no clearly lower form."]}}